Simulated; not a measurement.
{"formula": "Rh2PdSn2", "space_group": "P4/mbm", "property": "optical response and colour of a metal", "method": {"name": "r²SCAN", "program": "dft", "known_error": "In our tests on 21 metals, its reflectance near 633 nm missed the measured one by 4 percentage points in the median, but by 19 to 28 in copper, TiN and AuAl₂, and in an earlier test by 38 in VN."}, "notes": ["The spectrum is that of independent particles, without local fields or spin–orbit coupling. The free electrons' damping isn't calculated, but taken as 0.1 eV. The transitions between bands are smeared by 0.1 eV, and their lifetimes, which would smooth peaks and dips, are left out.", "A reflectance is a flat surface's at normal incidence, and the colour is that of its mirror reflection in daylight. They and ε are means over polarisations. The film is free-standing and has that mean ε, and the sunlight is AM1.5G. The sphere is far smaller than the wavelength, and a value for a range is a mean over photon energy.", "The lowest plasmon is taken as the first energy at which ε₁ rises through zero with an ε₂ under 2, or under 5 if that zero is sharp. The strongest peak of energy loss can lie far higher. Over 8 eV ε₁ often grazes zero, so the plasmon can be many eV wide, and another zero could have counted. Its energy hasn't been tested against measurement."], "values": {"unscreened_plasma_energy_of_free_electrons_eV": 4.29, "least_unscreened_plasma_energy_over_polarisations_eV": 3.95, "polarisation_of_plasmon_and_onset": "along c", "lowest_plasmon_eV": 12.38, "interband_onset_eV": null, "reflectance_percent": {"450 nm": 39, "550 nm": 45, "633 nm": 45, "650 nm": 46}, "permittivity_at_633_nm": {"ε1": 0.29, "ε2": 13}, "interband_ε2": {"0.5 eV": 41, "0.75 eV": 32, "1 eV": 27, "1.25 eV": 24, "1.5 eV": 18, "2 eV": 13, "3 eV": 8.1, "5 eV": 8.4}, "colour_CIELAB": {"L*": 72, "a*": -2, "b*": 5, "C*": 6}, "sunlight_absorbed_by_an_opaque_piece_percent": 46, "daylight_through_a_10_nm_film_percent": 35, "width_of_hyperbolic_range_eV": 0.0, "absorption_of_a_small_sphere_in_water_um2_per_um3": {"400 to 700 nm": 20, "700 to 1350 nm": 8.0}, "mean_interband_ε2_from_800_to_2500_nm": 28}, "structure": {"cell": {"a": 7.512, "c": 3.044}, "sites": [["Rh", "4g", 0.1389, 0.6389, 0], ["Pd", "2b", 0, 0, 0.5], ["Sn", "4h", 0.3416, 0.8416, 0.5]], "relaxed_in": "r²SCAN", "starting_structure": "a calculated one from the Alexandria database"}, "ground_state": {"method": "r²SCAN", "program": "dft", "energy_above_hull_meV_per_atom": 95, "magnetic_order": "none"}, "notes_on_the_results": {"notes": ["The free electrons' plasma energy is 4.29 eV (3.9 across c and 4.9 along c). The plasmon is given for light polarised along c, where the crystal conducts best. That polarisation's ε₁ first rises through zero at 1.71 eV, but with an ε₂ of 8.8 that is too damped to count as a plasmon. The lowest zero that is sharp, or has little loss, is the plasmon at 12.38 eV.", "Up to 8 eV, the mean ε₂ of the transitions between bands has a local peak of 10 at 6.5 eV. For light polarised along c, the ε₂ of the transitions between bands is already over 1 at 0.3 eV, the lowest energy that is looked at, so no onset is given. A clear window, in which it stays under 1 just above the plasmon, is looked for only where the plasmon lies under 5 eV.", "At 633 nm, by axis, ε is 0.21 + 16i across c and 0.46 + 7.1i along c. Depending on the polarisation, it reflects 50% across c and 35% along c, a contrast of 15 points.", "The absorption of a small sphere of it in water has no strong, clear peak between 0.5 and 5 eV. The sphere's plasmon needs ε₁ near −3.5 and a small ε₂.", "From 2.05 eV to 2.88 eV, ε₁ is negative for one polarisation and positive for another, and that is the widest of several such stretches. But to count as hyperbolic it has to be larger in size than ε₂ in both, and no such range is 0.05 eV wide. Within that stretch it comes nearest at 2.36 eV, where ε is −2.4 + 13i across c and 4.9 + 7.9i along c."]}, "run_times": {"this_property": ["r²SCAN single point with independent-particle optics (10 atoms, 350 k-points, 175-point k-mesh for the optics, 164 bands, k·p interpolation between the k-points): 3.1 min on 4 vCPUs (Intel Xeon)."]}}